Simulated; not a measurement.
{"formula": "LaAlO3", "space_group": "R-3c", "property": "a dopant's or impurity's charge states, levels and formation energy", "of": {"defect": "Ge on La's site"}, "series": ["Guests on La's site in LaAlO3 (R-3c)", "Ge on La's site in different crystals"], "results": {"r²SCAN": {"method": {"name": "r²SCAN supercell at one k-point, searched from several starting structures in PBEsol, corrected for its size, and set against HSE06's band edges, with the energies of the states that are stable or nearly so from a larger supercell of 200 atoms", "program": "VASP 6.6.1 for the supercells and the alignment of the band edges, and our DFT code for the host's permittivities, gap in HSE06 and competing phases, with our own scripts for the search, the relaxations and the size correction", "known_error": "As it's run here, 16 levels of single donors were 0.12 eV from measured ones on average, or 39% of their mean depth. It gave no value for 4 more, which may be the harder ones. The tests of the method as it's run here weren't blind: the calculation, and our rules for which values count, were refined after results on those cases had been seen, though nothing was fitted to them. With earlier builds and no larger supercell, a blind test missed our pass mark on 20 donors, whose depths were 0.15 eV from measured ones on average (75% of the mean depth). Formation energies were checked only for 8 interstitial 3d metals in Si, and were 0.43 eV (16%) from measured ones on average, and mostly too low.", "formation_energies": "They are VASP's, all lowered by 0.05 eV, which is our DFT code's difference from it on single points at a charge of −1, each with its own elements. That is because VASP's PAW files here are lighter. At a charge of +1 the shifted energy still lies about 0.12 eV above our DFT code's."}, "values": {"host_band_gap_in_HSE06_eV": 5.32, "stable_charges": [1, -1], "transition_levels": [{"charges": "+1/-1", "above_valence_band_eV": 2.01, "below_conduction_band_eV": 3.31}], "formation_energy_with_fermi_level_at_valence_band_top_eV": {"+1": 6.44, "0": 8.63, "-1": 10.47}, "formation_energy_with_fermi_level_in_mid_gap_eV": 7.81, "growth_for_these_energies": {"chemical_potentials_from_elements_at_0_K_eV": {"Ge": 0.0, "La": 0.0}}, "capture_of_a_carrier": {"charge_before": 1, "captures": "electron", "zero_phonon_line_eV": 3.13, "relaxation_energy_eV": 1.61, "mean_phonon_energy_meV": 62, "huang_rhys_factor": 26.0, "classical_barrier_to_nonradiative_capture_eV": 0.36, "emission_peak_if_radiative_eV": 1.52, "emission_width_at_300_K_eV": 0.81}}, "bader_charges": {"method": "Bader's partition of r²SCAN's density in our DFT code, on VASP's structures and spins, in units of e. They are usually much smaller than formal charges.", "by_the_cell's_charge": {"+1": {"guest": 2.34, "atom_that_it_replaces": 2.15, "nearest_neighbours": [{"element": "O", "count": 5, "mean_charge": -1.48, "in_the_perfect_crystal": -1.58}]}, "−1": {"guest": 1.32, "atom_that_it_replaces": 2.15, "nearest_neighbours": [{"element": "O", "count": 3, "mean_charge": -1.55, "in_the_perfect_crystal": -1.58}]}}}, "second_code": {"method": "Our DFT code repeated the stable states in r²SCAN as single points on VASP's structures and spins, with its own PAW files and its own energies of the elements. It then searched each for a lower electronic state, with the spin free and the atoms held. The structures, the band edges, any change in a larger supercell and any hydrogen-like estimate are taken from the first calculation, so those aren't checked.", "levels_above_valence_band": {"(+1/−1)": {"VASP_eV": 2.01, "dft_eV": 2.07, "difference_as_percent_of_the_gap": 1.1}}, "formation_energy_from_the_elements_in_mid_gap": {"VASP_eV": 7.86, "dft_eV": 7.81, "difference_as_percent": -0.7}, "search_by_charge": {"+1": "It found no state more than 0.05 eV lower.", "−1": "It found no state more than 0.05 eV lower."}}, "g0w0": {"method": "Our DFT code ran G₀W₀ from r²SCAN, without spin–orbit coupling, on the host's own cell, with a k-mesh of 3×3×3, and on the defect's closed shells, with the supercell's 80 sites and one k-point. A closed shell's quasiparticle gives the level with the atoms held, and our own code corrects that for the cell's size, taking its charge as a point. VASP's energy of the relaxation that follows is added where an electron leaves, and subtracted where one arrives. A level that takes several electrons at once is the mean of its steps. These levels weren't converged in the cell's size or checked against measurements, and a d or f level can depend strongly on the functional from which G₀W₀ starts.", "host's_gap_eV": 5.89, "levels": {"(+1/−1)": {"r²SCAN's_level_as_percent_of_HSE06's_gap": 38, "G₀W₀'s_level_above_its_valence_band_eV": 2.04, "as_percent_of_its_gap": 35, "steps": [{"from_charge": 1, "to_charge": 0, "G₀W₀'s_level_with_the_atoms_held_eV": 3.97, "r²SCAN's_relaxation_energy_eV": 1.61, "change_in_a_larger_supercell_eV": -0.02}, {"from_charge": -1, "to_charge": 0, "G₀W₀'s_level_with_the_atoms_held_eV": 0.63, "r²SCAN's_relaxation_energy_eV": 1.16, "change_in_a_larger_supercell_eV": -0.04}]}}}}, "HSE06": {"method": {"name": "HSE06 supercell at one k-point, with the atoms relaxed from where r²SCAN left them after a search in PBEsol, and corrected for its size, with r²SCAN's changes of energy in a larger supercell of 200 atoms", "program": "Our DFT code, after the semilocal runs in VASP 6.6.1, with our own scripts for the search, the relaxations and the size correction", "known_error": "As it's run here, 19 levels of single donors were 0.10 eV from measured ones on average, or 32% of their mean depth. It gave no value for 1 more, which may be the harder ones. The tests of the method as it's run here weren't blind: the calculation, and our rules for which values count, were refined after results on those cases had been seen, though nothing was fitted to them. With an earlier build of VASP, no larger supercell and the atoms held, a blind test missed our pass mark on 20 donors, whose depths were 0.13 eV from measured ones on average (59% of the mean depth)."}, "values": {"host_band_gap_eV": 5.48, "stable_charges": [1, -1], "transition_levels": [{"charges": "+1/-1", "above_valence_band_eV": 2.17, "below_conduction_band_eV": 3.31}]}}, "DD-RSH-CAM": {"method": {"name": "DD-RSH-CAM supercell at one k-point, with the atoms relaxed from where r²SCAN left them after a search in PBEsol, and corrected for its size, with r²SCAN's changes of energy in a larger supercell of 200 atoms", "program": "Our DFT code, after the semilocal runs in VASP 6.6.1, with our own scripts for the search, the relaxations and the size correction", "known_error": "As it's run here, 20 levels of single donors were 0.15 eV from measured ones on average, or 50% of their mean depth, and mostly too deep. The tests of the method as it's run here weren't blind: the calculation, and our rules for which values count, were refined after results on those cases had been seen, though nothing was fitted to them. With an earlier build of VASP, no larger supercell and the atoms held, a blind test missed our pass mark on 17 donors, whose depths were 0.19 eV from measured ones on average (79% of the mean depth)."}, "values": {"host_band_gap_eV": 6.42, "stable_charges": [1, -1], "transition_levels": [{"charges": "+1/-1", "above_valence_band_eV": 3.0, "below_conduction_band_eV": 3.41}]}}}, "agreement": "The functionals r²SCAN, HSE06 and DD-RSH-CAM agree that this defect can turn positive (a donor level) or negative (an acceptor level), and that it is stable at a charge of +1 and −1. A level counts here however deep it is, and needn't dope the crystal. The one level that can be compared is (+1/−1): r²SCAN, HSE06 and DD-RSH-CAM put it 38%, 40% and 47% of the way up their gaps, and differ by 9% of the gap. These results aren't independent: the hybrids start from r²SCAN's structures and spins, or from each other's, and try no other charge, and r²SCAN takes HSE06's band edges.", "formation_energy_from_the_elements_in_mid_gap": {"about": "The guest comes from its element at 0 K, and any atom that it replaces returns to its own, so no compound limits their chemical potentials. The Fermi level is in the middle of HSE06's gap, and each method has its own lowest charge there. The elements have r²SCAN's structures and magnetic orders in each method, but for weak moments and moves worth under 0.05 eV, and any change that r²SCAN found in a larger supercell is added in each. Unless it's noted otherwise, the r²SCAN and rev-vdW-DF2 values are VASP's, shifted by our DFT code's difference from it on single points in r²SCAN. The HSE06 value comes from the same code and supercells as its levels, with no dispersion forces. The rev-vdW-DF2 value comes from single points in VASP on r²SCAN's structures and spins, at each charge within 0.5 eV of the lowest in r²SCAN. HSE06's and rev-vdW-DF2's formation energies haven't been checked against measurements. HSE06's value rests on elemental La, and a hybrid is poorly suited to a metal with partly filled d bands.", "r²SCAN": {"program": "VASP, shifted towards our DFT code", "charge": -1, "energy_eV": 7.81}, "HSE06": {"program": "our DFT code", "charge": -1, "energy_eV": 7.56, "by_charge_with_fermi_level_at_valence_band_top_eV": {"+1": 5.96, "−1": 10.3}}, "rev-vdW-DF2": {"program": "VASP, shifted towards our DFT code", "charge": -1, "energy_eV": 7.02}, "agreement": {"on_the_sign": "they agree", "spread_eV": 0.79, "spread_as_percent_of_the_mean_size": 11}}, "explaining_quantities": {"about": "These are for the first supercell, and the charges that came out stable, except those whose energy is only an estimate. Each functional relaxes from the last one's structure, and stops once it's predicted to gain under 8 meV more (16 in r²SCAN, after its first step), so distances may be a few hundredths of an Å off its own minimum, or still the last one's. One k-point can split bonds that should be equal, by as much as 6% for a soft centre in a narrow gap, and so a splitting of that size doesn't show a real distortion. A guest's move off its site may be false too. Orbitals are Kohn–Sham ones at the supercell's one k-point, which misses the band edges, and count from that functional's own valence-band top with no correction for the cell's charge, so they aren't transition levels. The nearest atoms needn't all be bonded.", "host_band_edges_on_r²SCAN's_structure_with_the_mean_potentials_aligned": {"r²SCAN": {"valence_band_top_eV": 0.0, "conduction_band_bottom_eV": 4.39}, "HSE06": {"valence_band_top_eV": -0.78, "conduction_band_bottom_eV": 4.54}}, "host_static_permittivity_in_r²SCAN_principal_values": [26.1, 26.1, 29.2], "r²SCAN": {"moments_and_shares": "within VASP's atomic spheres", "nearest_atoms_of_the_replaced_atom_Å": {"O": [2.52, 2.52, 2.52, 2.68, 2.68, 2.68, 2.68, 2.68, 2.68, 2.84, 2.85, 2.85]}, "by_charge": {"+1": {"nearest_atoms_Å": {"O": [1.88, 1.89, 1.89, 1.9, 1.91, 3.19, 3.2], "Al": [2.63, 2.63, 3.43], "La": [3.28, 3.28]}, "guest_off_its_site_Å": 1.06, "largest_move_of_a_host_atom_Å": 0.45, "the_cell's_moment_μB": 0, "highest_filled_orbital": {"eV": -0.1, "percent_on_the_guest": 0}, "lowest_empty_orbital": {"eV": 2.38, "percent_on_the_guest": 46}}, "-1": {"nearest_atoms_Å": {"O": [2.07, 2.08, 2.12, 2.72, 2.77, 2.8, 2.91, 2.93, 2.99], "Al": [2.88, 2.91, 3.14]}, "guest_off_its_site_Å": 0.57, "largest_move_of_a_host_atom_Å": 0.24, "the_cell's_moment_μB": 0, "highest_filled_orbital": {"eV": 0.47, "percent_on_the_guest": 35}, "lowest_empty_orbital": {"eV": 4.77, "percent_on_the_guest": 1}}}}, "HSE06": {"moments_and_shares": "Hirshfeld's and Voronoi's, in our DFT code", "nearest_atoms_of_the_replaced_atom_Å": {"O": [2.49, 2.49, 2.5, 2.68, 2.68, 2.69, 2.69, 2.69, 2.69, 2.86, 2.88, 2.88]}, "by_charge": {"+1": {"nearest_atoms_Å": {"O": [1.85, 1.87, 1.87, 1.87, 1.87, 3.23, 3.23], "Al": [2.61, 2.61, 3.44], "La": [3.26, 3.27]}, "guest_off_its_site_Å": 1.12, "largest_move_of_a_host_atom_Å": 0.46, "the_cell's_moment_μB": 0, "highest_filled_orbital": {"eV": -0.1, "percent_on_the_guest": 0}, "lowest_empty_orbital": {"eV": 4.08, "percent_on_the_guest": 45}}, "-1": {"nearest_atoms_Å": {"O": [2.04, 2.07, 2.12, 2.73, 2.8, 2.82, 2.9, 2.93, 2.99], "Al": [2.89, 2.91, 3.14]}, "guest_off_its_site_Å": 0.57, "largest_move_of_a_host_atom_Å": 0.24, "the_cell's_moment_μB": 0, "highest_filled_orbital": {"eV": 0.77, "percent_on_the_guest": 37}, "lowest_empty_orbital": {"eV": 5.93, "percent_on_the_guest": 2}}}}, "DD-RSH-CAM": {"moments_and_shares": "Hirshfeld's and Voronoi's, in our DFT code", "nearest_atoms_of_the_replaced_atom_Å": {"O": [2.5, 2.51, 2.51, 2.68, 2.68, 2.68, 2.69, 2.69, 2.69, 2.86, 2.86, 2.87]}, "by_charge": {"+1": {"nearest_atoms_Å": {"O": [1.83, 1.85, 1.85, 1.85, 1.86, 3.24, 3.24], "Al": [2.6, 2.6, 3.45], "La": [3.25, 3.25]}, "guest_off_its_site_Å": 1.14, "largest_move_of_a_host_atom_Å": 0.48, "the_cell's_moment_μB": 0, "highest_filled_orbital": {"eV": -0.12, "percent_on_the_guest": 0}, "lowest_empty_orbital": {"eV": 5.44, "percent_on_the_guest": 45}}, "-1": {"nearest_atoms_Å": {"O": [2.01, 2.03, 2.07, 2.74, 2.79, 2.8, 2.95, 2.98, 3.01], "Al": [2.87, 2.89, 3.14]}, "guest_off_its_site_Å": 0.62, "largest_move_of_a_host_atom_Å": 0.26, "the_cell's_moment_μB": 0, "highest_filled_orbital": {"eV": 1.17, "percent_on_the_guest": 44}, "lowest_empty_orbital": {"eV": 6.96, "percent_on_the_guest": 1}}}}}, "structure": {"host": {"relaxed_in": "r²SCAN", "relaxed_by": "our DFT code", "cell": {"a": 5.369, "c": 13.111}, "sites": [["La", "6a", 0, 0, 0.25], ["Al", "6b", 0, 0, 0], ["O", "18e", 0.47, 0, 0.25]], "starting_structure": "a measured one from the Crystallography Open Database"}, "defect_in_r²SCAN": {"supercell_vectors_Å": [[-5.369, 3.1, 8.74], [-5.369, -3.1, -8.74], [0.0, -6.199, 8.74]], "the_16_nearest_atoms_from_the_guest_by_charge_Å": {"+1": [["O", 0.94, -1.63, 0.0], ["O", -0.32, -0.37, 1.83], ["O", 0.47, 0.09, -1.83], ["O", -1.54, -1.1, -0.19], ["O", 1.73, 0.78, 0.19], ["Al", 2.26, -0.69, -1.14], ["Al", -0.53, -2.31, 1.14], ["O", 0.76, 2.02, 2.35], ["O", -2.14, 0.35, -2.36], ["La", 2.25, -0.66, 2.3], ["La", -0.56, -2.28, -2.29], ["Al", -0.52, 1.0, 3.24], ["Al", -0.62, 0.95, -3.24], ["Al", 2.07, 2.5, 1.13], ["Al", -3.2, -0.54, -1.13], ["O", -3.37, 0.92, 0.05]], "-1": [["O", 2.04, -0.03, -0.33], ["O", -0.19, -1.37, 1.55], ["O", 0.82, 1.0, 1.68], ["O", -1.83, 0.77, 1.85], ["O", 1.04, -2.51, -0.53], ["O", 1.1, 2.53, -0.49], ["Al", -0.39, 0.06, 2.86], ["Al", 2.33, 1.62, 0.64], ["O", -1.67, 2.34, -0.42], ["O", -1.7, -2.34, -0.49], ["O", 0.96, -0.85, -2.7], ["Al", -0.37, -3.06, 0.62], ["Al", 2.29, -1.52, -1.54], ["O", -0.25, 1.67, -2.73], ["O", -3.22, 0.01, -0.39], ["O", -1.82, -0.64, -2.71]]}}}, "notes": {"on all the methods": ["Charges from +1 to −1 were calculated, in a supercell of 80 atoms whose images lie 10.7 Å apart. There, at one mean-value k-point, away from Γ, VASP relaxed 54 defect structures with PBEsol, and then, with r²SCAN, the best at each charge that the defect held. A relaxation stops, often at its first step in the second functional, once it is predicted to gain under 4 meV more in the first or 8 meV in the second (16 after its first step), and that gain is counted. One that runs out of steps may have up to 50 meV left. The size correction (after Kumagai and Oba) uses a static permittivity of 26 to 29 by axis. Of the structures in PBEsol, 36 began from random distortions, at charges of +1, 0 and −1. Where PBEsol left other forms near the best there, the lowest few were relaxed in r²SCAN too. Last, three in PBEsol began from the best structure of a nearby charge. That stage found no clearly lower state that is counted. Since the first supercell's size can decide between close structures, five more of them, at charges of +1 and −1, were relaxed in r²SCAN in a larger one too. No clearly lower state came of that.", "Much of the conduction-band bottom lies on La, whose 4f levels r²SCAN misplaces, so the defect's levels are less sure than usual.", "Only the nearest neighbours are listed, so longer bonds may be left out.", "Every value leaves out spin–orbit coupling, which in r²SCAN hardly changes the host's gap.", "The host was relaxed with its symmetry kept. On a coarser k-mesh that both codes took, VASP's gap with the supercell's PAW files differs from our DFT code's in HSE06 by +0.005 eV (+0.1%), and in DD-RSH-CAM by +0.012 eV (+0.2%).", "DD-RSH-CAM's share of exact exchange comes from the electronic permittivity in r²SCAN, and wasn't made self-consistent. Fitted to the screening in the random-phase approximation on r²SCAN's bands, its inverse range is 1.53 Å⁻¹.", "The search can still miss a lower structure. In 91 settled defects of a random sample, twelve further random starting structures at each charge that they held lowered the least energy at some Fermi level by over 0.1 eV in 11, in r²SCAN's first supercell. The median of those falls was 0.4 eV (17% of the gap), and the largest 1.9 eV. Counting unstable charges too, 27 of 424 states fell by over 0.1 eV. This record's values include no such further random structures.", "To scale any error here, 0.1 eV is 1.9% of this crystal's gap in HSE06. The tests and other runs of ours that the methods' notes cite mostly used earlier builds of the programs."], "on r²SCAN": ["Aligned by the mean electrostatic potential, HSE06's valence-band top lies 0.78 eV below r²SCAN's, and its conduction-band bottom 0.14 eV above r²SCAN's, whose gap is 4.39 eV with the supercell's settings. Unless it is said below, a deep level stays put while those edges move, so its depth changes by that edge's shift.", "With r²SCAN, VASP also relaxed the states that are stable or nearly so in a larger supercell, of 200 atoms whose images lie 14.2 Å apart, and corrected them likewise. That changed their energies by +0.14 eV at +1, +0.12 eV at 0 and +0.07 eV at −1. The results include those changes, while the structures and the relaxation that follows a capture are the first cell's. Any other charge takes the change of the nearest one that was repeated. Counting from the valence-band top, the first cell alone gave (+1/−1) at 2.05 eV.", "The level (+1/−1) takes more than one electron at once (negative U), and there the charge 0 lies 0.17 eV higher.", "At a charge of +1, it has 5 O at 1.89 Å, where La had 12 O at 2.52 to 2.85 Å (of which 7 O are now 3.19 to 3.80 Å away), and lies 1.1 Å off the site. At a charge of −1, it has 6 O at 2.07 to 2.80 Å, where La had 12 O at 2.52 to 2.85 Å (of which 6 O are now 2.91 to 3.33 Å away), and lies 0.6 Å off the site.", "At a charge of +1 the defect can capture an electron from the conduction-band bottom, which frees 3.13 eV. The atoms then move, by 2.7 amu^½ Å in mass-weighted distance, and give 1.61 eV to phonons, so the emission peaks at 1.52 eV. Of that relaxation, 0.41 eV is the correction for the cell's size, mostly for the ions' polarisation beyond it. The motion and its forces are only those within the cell. By the forces that set off that motion, the phonons' mean energy is 62 meV, and so the Huang–Rhys factor is 26. That makes the band 0.74 eV wide at half its height in the cold, and 0.81 eV at 300 K. The two states' parabolas cross 0.36 eV up, which is the classical barrier to capture without light. Any error in HSE06's gap passes into these energies. This capture is at the level (+1/0), 2.19 eV above the valence-band top and 3.13 eV below the conduction-band bottom. That isn't among the levels above, since the state at a charge of 0 misses being stable by 0.17 eV where it comes nearest. In that state, with one unpaired electron and 42% of the atoms' spin on one Ge, it has 5 O at 2.00 to 2.07 Å, where La had 12 O at 2.52 to 2.85 Å (of which 7 O are now 3.06 to 3.57 Å away), and lies 0.8 Å off the site. Stiff modes rule the phonons' mean energy, so the Huang–Rhys factor is a lower bound. In our tests of an earlier version of this method in GaN, emission peaks were 0.15 to 0.9 eV too low, or 4 to 26% of its gap.", "HSE06 often makes so wide a gap too narrow, by a few tenths of an eV or, in the widest, by over 2 eV, so levels may lie further from one edge or both than is given, and one just inside the true gap may be missed. The edges' error also passes into the formation energies of charged states, and of those with a shallow or localised carrier.", "The formation energies count from the elements at 0 K, and not from a real growth, since a compound that limits that is held out so that predictions can be checked on it. So they don't tell how readily the defect forms, and may be below zero."], "on HSE06": ["Our DFT code then relaxed the perfect cell and three of the defect's structures in HSE06, on the same lattice. The perfect cell's atoms moved by up to 0.03 Å, which gained 0.03 eV, and the defect's structures were given the same moves beforehand. The valence-band top and the gap of 5.48 eV are HSE06's by our DFT code for the crystal's own cell, whose atoms were relaxed likewise, but on a k-mesh and with its symmetry kept. That widened the gap by 0.16 eV.", "At each structure's end our DFT code searched for a lower electronic state, with the net spin free. The atoms were held in that search, so it can miss a state that is lower only once they have moved. For the states that count it found none more than 0.03 eV lower.", "With r²SCAN, VASP also relaxed the states that are stable or nearly so in a larger supercell, of 200 atoms whose images lie 14.2 Å apart, and corrected them likewise. That changed their energies by +0.14 eV at +1, +0.12 eV at 0 and +0.07 eV at −1. HSE06 wasn't run in that cell, and its energies at those charges are given the same changes. Any other charge takes the change of the nearest one that was repeated.", "As the Fermi level rises through the gap, the defect's charge goes from +1 to −1. (+1/−1) lies 2.17 eV above the valence-band top and 3.31 eV below the conduction-band bottom. It takes more than one electron at once (negative U), and there the charge 0 lies 0.29 eV higher.", "Counting from the valence-band top, the study from r²SCAN's energies, in HSE06's gap of 5.32 eV on r²SCAN's structure, has (+1/−1) at 2.01 eV.", "At a charge of +1, it has 5 O at 1.87 Å, where La had 12 O at 2.49 to 2.87 Å (of which 7 O are now 3.23 to 3.84 Å away), and lies 1.1 Å off the site. At a charge of −1, it has 6 O at 2.04 to 2.82 Å, where La had 12 O at 2.49 to 2.87 Å (of which 6 O are now 2.90 to 3.34 Å away), and lies 0.6 Å off the site.", "The defect's own relaxation in HSE06 gained 0.05 eV at +1, 0.02 eV at 0 and 0.02 eV at −1.", "The following capture's numbers are only for information, and aren't settled, since one of its two states isn't counted as stable. At a charge of +1 the defect can capture an electron from the conduction-band bottom, which frees 3.02 eV. The atoms then move, by 2.9 amu^½ Å in mass-weighted distance, and give 1.87 eV to phonons, so the emission peaks at 1.15 eV. Of that relaxation, 0.42 eV is the correction for the cell's size, mostly for the ions' polarisation beyond it. The motion and its forces are only those within the cell. By the forces that set off that motion, the phonons' mean energy is 63 meV, and so the Huang–Rhys factor is 29. That makes the band 0.81 eV wide at half its height in the cold, and 0.88 eV at 300 K. The two states' parabolas cross 0.18 eV up, which is the classical barrier to capture without light. Any error in HSE06's gap passes into these energies. This capture is at the level (+1/0), 2.46 eV above the valence-band top and 3.02 eV below the conduction-band bottom. That isn't among the levels above, since the state at a charge of 0 misses being stable by 0.29 eV where it comes nearest. In that state, with one unpaired electron and 46% of the atoms' spin on one Ge, it has 5 O at 1.99 to 2.03 Å, where La had 12 O at 2.49 to 2.87 Å (of which 7 O are now 3.09 to 3.59 Å away), and lies 0.9 Å off the site.", "HSE06 often makes so wide a gap too narrow, by a few tenths of an eV or, in the widest, by over 2 eV, so levels may lie further from one edge or both than is given, and one just inside the true gap may be missed."], "on DD-RSH-CAM": ["Our DFT code then relaxed the perfect cell and three of the defect's structures in DD-RSH-CAM, on the same lattice. The perfect cell's atoms moved by up to 0.02 Å, which gained 0.02 eV, and the defect's structures were given the same moves beforehand. The valence-band top and the gap of 6.42 eV are DD-RSH-CAM's by our DFT code for the crystal's own cell, whose atoms were relaxed likewise, but on a k-mesh and with its symmetry kept. That widened the gap by 0.10 eV. DD-RSH-CAM's share of exact exchange falls from 100% at short range to 23% at long range, which is the inverse of the crystal's electronic permittivity, and is half way between at 0.3 Å.", "At each structure's end our DFT code searched for a lower electronic state, with the net spin free. The atoms were held in that search, so it can miss a state that is lower only once they have moved. For the states that count it found none more than 0.03 eV lower.", "With r²SCAN, VASP also relaxed the states that are stable or nearly so in a larger supercell, of 200 atoms whose images lie 14.2 Å apart, and corrected them likewise. That changed their energies by +0.14 eV at +1, +0.12 eV at 0 and +0.07 eV at −1. DD-RSH-CAM wasn't run in that cell, and its energies at those charges are given the same changes. Any other charge takes the change of the nearest one that was repeated.", "As the Fermi level rises through the gap, the defect's charge goes from +1 to −1. (+1/−1) lies 3.00 eV above the valence-band top and 3.41 eV below the conduction-band bottom. It takes more than one electron at once (negative U), and there the charge 0 lies 0.31 eV higher.", "Counting from the valence-band top, the study from r²SCAN's energies, in HSE06's gap of 5.3 eV, has (+1/−1) at 2.01 eV. That puts (+1/−1) 3.31 eV below HSE06's conduction-band bottom.", "At a charge of +1, it has 5 O at 1.83 to 1.86 Å, where La had 12 O at 2.51 to 2.86 Å (of which 7 O are now 3.24 to 3.88 Å away), and lies 1.1 Å off the site. At a charge of −1, it has 6 O at 2.01 to 2.80 Å, where La had 12 O at 2.51 to 2.86 Å (of which 6 O are now 2.95 to 3.38 Å away), and lies 0.6 Å off the site.", "The defect's own relaxation in DD-RSH-CAM gained 0.10 eV at +1, 0.05 eV at 0 and 0.04 eV at −1.", "The following capture's numbers are only for information, and aren't settled, since one of its two states isn't counted as stable. At a charge of 0 the defect can capture a hole from the valence-band top, which frees 3.31 eV. The atoms then move, by 2.9 amu^½ Å in mass-weighted distance, and give 1.71 eV to phonons, so the emission peaks at 1.61 eV. Of that relaxation, 0.41 eV is the correction for the cell's size, mostly for the ions' polarisation beyond it. The motion and its forces are only those within the cell. By the forces that set off that motion, the phonons' mean energy is 54 meV, and so the Huang–Rhys factor is 31. That makes the band 0.72 eV wide at half its height in the cold, and 0.81 eV at 300 K. The two states' parabolas cross 0.38 eV up, which is the classical barrier to capture without light. Any error in DD-RSH-CAM's gap passes into these energies. This capture is at the level (+1/0), 3.31 eV above the valence-band top and 3.11 eV below the conduction-band bottom. That isn't among the levels above, since the state at a charge of 0 misses being stable by 0.31 eV where it comes nearest. In that state, with one unpaired electron and 46% of the atoms' spin on one Ge, it has 5 O at 1.95 to 2.03 Å, where La had 12 O at 2.51 to 2.86 Å (of which 7 O are now 3.10 to 3.64 Å away), and lies 0.9 Å off the site.", "In our tests on oxides of Zn, Cd or main-group metals, DD-RSH-CAM's gap was usually wider than the measured one, in nine of them by 0.7 eV on average. So this gap may be too wide, and levels may lie nearer one edge or both than is given."]}, "run_times": ["HSE06 single point, with a search for lower states, in our DFT code, 2 runs (80 atoms): 240 to 382 s each on 8 vCPUs (AMD EPYC).", "HSE06 relaxation, with a search for lower states, in our DFT code, 4 runs (80 atoms): 300 to 745 s each on 8 vCPUs (AMD EPYC, Intel Xeon).", "HSE06 band edges of the host in our DFT code (10 atoms): 9 s on 16 vCPUs (AMD EPYC).", "HSE06 relaxation of the host's own cell in our DFT code (10 atoms): 35 s on 8 vCPUs (Intel Xeon).", "HSE06 band edges of the host in our DFT code (10 atoms): 36 s on 8 vCPUs (Intel Xeon).", "DD-RSH-CAM single point, with a search for lower states, in our DFT code, 2 runs (80 atoms): 209 to 349 s each on 8 vCPUs (AMD EPYC).", "DD-RSH-CAM relaxation, with a search for lower states, in our DFT code, 4 runs (80 atoms): 354 to 1,818 s each on 8 vCPUs (AMD EPYC, Intel Xeon).", "DD-RSH-CAM band edges of the host in our DFT code (10 atoms): 19 s on 16 vCPUs (AMD EPYC).", "DD-RSH-CAM relaxation of the host's own cell in our DFT code (10 atoms): 54 s on 8 vCPUs (Intel Xeon).", "DD-RSH-CAM band edges of the host in our DFT code (10 atoms): 38 s on 8 vCPUs (AMD EPYC).", "HSE06 single point of a reference in our DFT code, 2 runs (2 to 4 atoms): 20 to 67 s each on 8 vCPUs (AMD EPYC).", "r²SCAN single point, with a search for lower states, in our DFT code, 3 runs (80 atoms): 42 to 135 s each on 8 vCPUs (AMD EPYC, Intel Xeon).", "r²SCAN single point of a reference in our DFT code, 2 runs (2 to 4 atoms): 4 to 5 s each on 8 vCPUs (AMD EPYC).", "G₀W₀ of the host in our DFT code (10 atoms): 23 s on 16 vCPUs (Intel Xeon).", "G₀W₀ of a doped supercell in our DFT code, 2 runs (80 atoms): 69 to 186 s each on 16 vCPUs (AMD EPYC)."]}